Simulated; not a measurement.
{"formula": "K4ZnAs2", "space_group": "R-3m", "property": "orbital make-up of the electronic states", "method": {"name": "r²SCAN+rVV10, with Löwdin's projections of the states", "program": "our DFT code", "known_error": "In our tests on 61 crystals, our DFT code and VASP agreed within 0.05 eV on a centre and 1 point on a share nine times in ten, but another choice of orbitals often changes a share by 10 to 60% of itself, and typically moves a centre by 0.1 eV, or by 0.3 for an early metal's d and 0.7 for a metal's p."}, "notes": ["Our DFT code projects the states on free atoms' orbitals, made orthogonal by Löwdin's method, and our own script averages over energy, so counts and shares are approximate.", "A shell's centre is the mean energy of the middle 80% of its filled states, over all its element's atoms, and its marks are the means around their 10% and 90% points. Its count includes its share of the bonds, so a formally empty shell has one too.", "In our tests against measurement (in arXiv:1505.05245 and arXiv:2007.11150), r²SCAN put the d states of Zn and Cd 1.6 to 3.2 eV too high.", "Energies are from the valence-band top, and states are counted down to −17 eV. A shell may have gaps between its marks, so its centre is a mean and needn't be a level. Weight in a distant band can pull a mark far out, and the centre too.", "The shares of the highest filled and the lowest empty state are means over any states that are degenerate with them. Those within 0.3 eV can differ, since a flatter band nearby can outweigh that state.", "The remaining notes are on the crystal's structure and ground state.", "The gap in r²SCAN+rVV10 is typically 20 to 30% too narrow, by our tests."], "caution": "Some of these results are doubtful; see the notes after them.", "structure": {"cell": {"a": 5.69, "c": 26.706}, "sites": [["K", "6c", 0, 0, 0.2085], ["K", "6c", 0, 0, 0.3829], ["Zn", "3a", 0, 0, 0], ["As", "6c", 0, 0, 0.0854]], "relaxed_in": "r²SCAN+rVV10", "starting_structure": "a measured one from the Crystallography Open Database"}, "values": {"filled_shells": {"K 3p": {"electrons_per_atom": 6.0, "centre_eV": -14.39, "lower_mark_eV": -14.6, "upper_mark_eV": -14.2}, "Zn 3d": {"electrons_per_atom": 10.0, "centre_eV": -6.66, "lower_mark_eV": -6.7, "upper_mark_eV": -6.5}, "As 4s": {"electrons_per_atom": 1.8, "centre_eV": -9.31, "lower_mark_eV": -9.8, "upper_mark_eV": -6.8}, "As 4p": {"electrons_per_atom": 4.7, "centre_eV": -0.82, "lower_mark_eV": -2.5, "upper_mark_eV": -0.1}}, "shares_within_0.3_eV_of_the_valence_band_top_percent": {"As 4p": 92, "Zn 3d": 1, "the rest": 7}, "shares_within_0.3_eV_of_the_conduction_band_bottom_percent": {"As 4s": 20, "As 4p": 10, "Zn 3d": 1, "the rest": 69}, "shares_of_the_highest_filled_state_percent": {"As 4p": 95, "Zn 3d": 1, "the rest": 4}, "shares_of_the_lowest_empty_state_percent": {"As 4s": 22, "As 4p": 5, "Zn 3d": 1, "the rest": 72}}, "ground_state": {"method": "r²SCAN+rVV10", "program": "our DFT code", "energy_above_hull_meV_per_atom": 0, "magnetic_order": "none"}, "notes_on_the_results": {"notes": ["The highest energy at which K 3p holds most of the states is −14.22 eV, and the next band begins 4.30 eV above that.", "The rest of the states lies in shells that aren't named, such as most elements' outer s, or in no orbital, as between the atoms. At the conduction-band bottom it is so large that the named shells are a poor description. Most metals' empty p shells aren't projected on, so their neighbours' counts and shares take in part of that weight."]}, "run_times": {"this_property": ["Our DFT code, r²SCAN+rVV10 single point with density of states (7 atoms, 5×5×5 k-mesh, 12×12×12 k-mesh for the density of states): 13 s on 16 vCPUs (AMD EPYC)."]}}